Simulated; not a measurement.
{"formula": "ScPd6Al5", "space_group": "Cmmm", "property": "electric field gradients and quadrupole couplings", "method": {"name": "r²SCAN", "program": "our DFT code", "known_error": "In our tests on 74 crystals, 83 quadrupole couplings of various elements lay typically 10% from the measured ones, and within 25% four times in five, though small ones can be far off."}, "notes": ["The gradients are for atoms at rest. Vzz is the tensor's principal value of largest size. A coupling is the size of eQVzz/h, for the isotope's tabulated quadrupole moment Q (Stone, IAEA, INDC(NDS)-0833, 2021). A site's number counts its element's sites in the structure's order."], "caution": "Some of these results are doubtful; see the notes after them.", "values": {"sites": {"Sc": {"Vzz_1e21_V_per_m2": 0.6, "asymmetry": 0.85, "isotope": "45Sc", "quadrupole_coupling_size_MHz": 3.21, "highest_NQR_line_MHz": 0.635}, "Pd1": {"Vzz_1e21_V_per_m2": 2.47, "asymmetry": 0.18, "isotope": "105Pd", "quadrupole_coupling_size_MHz": 39.5, "highest_NQR_line_MHz": 11.8}, "Pd2": {"Vzz_1e21_V_per_m2": 2.77, "asymmetry": 0.18, "isotope": "105Pd", "quadrupole_coupling_size_MHz": 44.1, "highest_NQR_line_MHz": 13.2}, "Al1": {"Vzz_1e21_V_per_m2": -1.21, "asymmetry": 0.44, "Vzz_axis": "along c", "isotope": "27Al", "quadrupole_coupling_size_MHz": 4.28, "highest_NQR_line_MHz": 1.24}, "Al2": {"Vzz_1e21_V_per_m2": 0.53, "asymmetry": 0.72, "Vzz_axis": "along c", "isotope": "27Al", "quadrupole_coupling_size_MHz": 1.89, "highest_NQR_line_MHz": 0.524}, "Al3": {"Vzz_1e21_V_per_m2": -0.37, "asymmetry": 0.4, "Vzz_axis": "along b", "isotope": "27Al", "quadrupole_coupling_size_MHz": 1.32, "highest_NQR_line_MHz": 0.385}}}, "structure": {"cell": {"a": 4.374, "b": 13.081, "c": 6.208}, "sites": [["Sc", "2a", 0, 0, 0], ["Pd", "4l", 0, 0.5, 0.2607], ["Pd", "8n", 0, 0.1714, 0.2575], ["Al", "2d", 0, 0, 0.5], ["Al", "4i", 0, 0.3315, 0], ["Al", "4j", 0, 0.3368, 0.5]], "relaxed_in": "r²SCAN", "starting_structure": "a calculated one from the Alexandria database"}, "ground_state": {"method": "r²SCAN", "program": "our DFT code", "energy_above_hull_meV_per_atom": 33, "magnetic_order": "none"}, "notes_on_the_results": {"notes": ["At Al1, a coarser mesh of k-points changes the gradient by 5%.", "By Löwdin's projections, Al1's p orbital along the axis of Vzz holds 0.92 electrons, and the two across it 0.74 each on average; Al2's p orbital along the axis of Vzz holds 0.74 electrons, and the two across it 0.82 each on average; Al3's p orbital along the axis of Vzz holds 0.78 electrons, and the two across it 0.75 each on average. These counts move charge from anions to cations, so they compare only between sites with like neighbours, and to about 0.03 electron. In our tests an imbalance of under 0.2 electron followed the gradient poorly.", "The gradient at Pd1 and Pd2 is what is left of large parts that cancel. In our repeats of gradients over 0.3 × 10²¹ V/m² that passed our other checks, our DFT code's and VASP's sizes differed by over a quarter at 3 of 36 sites of Pd and 12 of 55 of Pt.", "At Sc, Pd1 and Pd2, a coarser mesh of k-points may change the gradient by up to a quarter, or by 0.04 × 10²¹ V/m² where it is small.", "Where the asymmetry is near 1, Vzz's sign and axis say little."]}, "run_times": {"this_property": ["Our DFT code, r²SCAN single point with electric field gradients (12 atoms, 1,050 k-points): 15 s on 16 vCPUs (AMD EPYC).", "Our DFT code, r²SCAN single point with electric field gradients (12 atoms, 480 k-points): 27 s on 4 vCPUs (AMD EPYC).", "Our DFT code, r²SCAN single point (12 atoms, 480 k-points): 31 s on 4 vCPUs (AMD EPYC).", "Together these used 7.9 vCPU-minutes."]}}